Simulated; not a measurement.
{"formula": "C4H14O6P2Sn", "space_group": "P2_1/c", "property": "Bader charges", "method": {"name": "r²SCAN+rVV10, with Bader's analysis of the density", "program": "our DFT code", "known_error": "In our tests on over 100 crystals, our DFT code's and VASP's mean charges of an element differed by 0.01 e in the median, and by about 0.3 e at most, in perchlorates, where our DFT code's match a calculation with all the electrons."}, "notes": ["Sites are numbered by element in the order of the structure's list, and are given only where an element's atoms differ by 0.05 e or more.", "A Bader charge is not an oxidation state: in a salt it's usually smaller, and in an alloy it also counts how the atoms share the space.", "Our own script averages the atoms' charges, and gives any maximum of the density on a bond between two like atoms of a non-metal or metalloid to those atoms.", "The values leave out spin–orbit coupling.", "The remaining notes are on the crystal's structure and ground state.", "The gap in r²SCAN+rVV10 is typically 20 to 30% too narrow, by our tests."], "structure": {"cell": {"a": 5.157, "b": 16.126, "c": 7.79, "beta": 127.22}, "sites": [["Sn", "2a", 0, 0, 0], ["H", "4e", 0.1258, 0.209, 0.7978], ["H", "4e", 0.1425, 0.6065, 0.0237], ["H", "4e", 0.2829, 0.1904, 0.3112], ["H", "4e", 0.2486, 0.2243, 0.5151], ["H", "4e", 0.255, 0.6489, 0.6775], ["H", "4e", 0.4393, 0.5708, 0.883], ["H", "4e", 0.4399, 0.0823, 0.7866], ["C", "4e", 0.1389, 0.2266, 0.3439], ["C", "4e", 0.3565, 0.5866, 0.7211], ["P", "4e", 0.2527, 0.6046, 0.2384], ["O", "4e", 0.0454, 0.5416, 0.2479], ["O", "4e", 0.1914, 0.6959, 0.2835], ["O", "4e", 0.3831, 0.0942, 0.1109]], "relaxed_in": "r²SCAN+rVV10", "starting_structure": "a measured one from the Crystallography Open Database"}, "values": {"mean_charges_e": {"Sn": 2.17, "H": -0.04, "C": -0.01, "P": 3.65, "O": -1.48}, "charges_of_unlike_sites_e": {"H1": 0.06, "H2": -0.57, "H3": 0.06, "H4": 0.05, "H5": 0.05, "H6": 0.05, "H7": 0.04, "C1": 0.42, "C2": -0.45, "O1": -1.53, "O2": -1.38, "O3": -1.54}, "mean_basin_volumes_Å3": {"Sn": 12.4, "H": 6.9, "C": 10.7, "P": 3.8, "O": 16.2}}, "ground_state": {"method": "r²SCAN+rVV10", "program": "our DFT code", "energy_above_hull_meV_per_atom": 133, "magnetic_order": "none"}, "notes_on_the_results": {"notes": ["The remaining notes are on the crystal's structure and ground state.", "Its volume ends 7% smaller than in the measured structure from which it began. The calculation leaves out thermal and zero-point expansion."]}, "run_times": {"this_property": ["Our DFT code, r²SCAN+rVV10 single point with Bader charges (54 atoms, 80 k-points): 40 s on 16 vCPUs (AMD EPYC)."]}}